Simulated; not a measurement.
{"series": "Permittivity and gap: rutile TiO₂ with n times 1 Sc for Ti and 1 F for O, in the lowest arrangement found, stress-free", "what_changes": "the share", "about": "These values are gathered from the members' own records, and the series may have further members that aren't given here. A pair of members is compared in the methods that have both. The methods disagree on it if two put it in opposite orders, each by more than any stated margin, and it's otherwise too close to tell if one is within that margin. Signs are counted likewise. A percentage is null where the mean size is within the margin. Agreement between methods doesn't show that they're right.", "quantities": [{"quantity": "1000 over the mean static permittivity", "methods_and_checks": [{"for": ["n = 0"], "about": "DFT in VASP at 0 K, in small ordered cells, from structures that the learned potential PET-MAD proposed. Each functional has its own relaxations. A ferroelectric cell's permittivity is that of one frozen domain. So a dopant or strain that makes it more polar can lower it here, and yet raise it at room temperature, by bringing the Curie point nearer. No such permittivity has a check against measurements. Of the checks against measurements that bear on such cells, r²SCAN+rVV10 passed 1 and missed 2, as the members' records say. Undoped rutile TiO₂ is much too soft here. Its permittivity in r²SCAN+rVV10 is about 270 along a and 440 along c, against a measured 90 and 167 at room temperature, and 115 and 251 at 4 K (Samara and Peercy). So it probably turns polar too readily with strain or dopants. In PBEsol even the stress-free crystal distorts, by its vibration at (½, ½, ¼), which the real one doesn't."}, {"for": ["n = 1 in 16 formula units, Ti₁₅ScO₃₁F", "n = 1 in 8 formula units, Ti₇ScO₁₅F", "n = 2 in 8 formula units, Ti₆Sc₂O₁₄F₂"], "about": "DFT in VASP at 0 K, in small ordered cells, from structures that the learned potential PET-MAD proposed. Each functional has its own relaxations. A ferroelectric cell's permittivity is that of one frozen domain. So a dopant or strain that makes it more polar can lower it here, and yet raise it at room temperature, by bringing the Curie point nearer. No such permittivity has a check against measurements. Of the checks against measurements that bear on such cells, r²SCAN+rVV10 passed 1 and missed 3, as the members' records say. It missed the check of changes with doping and alloying. A doped cell is one arrangement in one shape of cell, either of which can decide the sign of a change. Undoped rutile TiO₂ is much too soft here. Its permittivity in r²SCAN+rVV10 is about 270 along a and 440 along c, against a measured 90 and 167 at room temperature, and 115 and 251 at 4 K (Samara and Peercy). So it probably turns polar too readily with strain or dopants. In PBEsol even the stress-free crystal distorts, by its vibration at (½, ½, ¼), which the real one doesn't."}], "members": [{"member": "n = 0", "note": "Its own record lists a doubt.", "r²SCAN+rVV10": 3.1, "PBEsol": 2.1, "LDA": 4.1}, {"member": "n = 1 in 16 formula units, Ti₁₅ScO₃₁F", "note": "By formal charges, its ions' shifts give a polarisation in µC/cm² of 3.2 in r²SCAN+rVV10, 8.6 in PBEsol and 3.4 in the LDA. Its own record lists a doubt.", "r²SCAN+rVV10": 2.1, "PBEsol": 1.6, "LDA": 4.0}, {"member": "n = 1 in 8 formula units, Ti₇ScO₁₅F", "note": "By formal charges, its ions' shifts give a polarisation in µC/cm² of 6.5 in r²SCAN+rVV10, 6.3 in PBEsol and 6.9 in the LDA.", "r²SCAN+rVV10": 10.0, "PBEsol": 8.8, "LDA": 10.9}, {"member": "n = 2 in 8 formula units, Ti₆Sc₂O₁₄F₂", "note": "As the cell repeats, its added Sc atoms form endless rows of sites under 4.7 Å apart. By formal charges, its ions' shifts give a polarisation in µC/cm² of 15.6 in r²SCAN+rVV10, 17 in PBEsol and 15.6 in the LDA. Its own record lists a doubt.", "r²SCAN+rVV10": 15.8, "PBEsol": 15.2, "LDA": 17.1}], "agreement": {"margin": 0.4, "all methods": {"on_each_member's_sign": {"agree": 4, "disagree": 0}, "on_each_pair's_order": {"agree": 5, "disagree": 0, "too_close_to_tell": 1}}, "PBEsol against r²SCAN+rVV10": {"on_each_member's_sign": {"agree": 4, "disagree": 0}, "on_each_pair's_order": {"agree": 6, "disagree": 0}, "mean_difference": -0.825, "mean_absolute_difference_as_percent_of_the_mean_size": 10.6, "mean_absolute_difference_in_changes_between_members_as_percent_of_their_mean_size": 5.2}, "LDA against r²SCAN+rVV10": {"on_each_member's_sign": {"agree": 4, "disagree": 0}, "on_each_pair's_order": {"agree": 5, "disagree": 0, "too_close_to_tell": 1}, "mean_difference": 1.28, "mean_absolute_difference_as_percent_of_the_mean_size": 16.5, "mean_absolute_difference_in_changes_between_members_as_percent_of_their_mean_size": 6.9}}}, {"quantity": "the permittivity between fields of ±1 MV/cm along the most polarisable axis", "methods_and_checks": [{"for": ["n = 0"], "about": "DFT in VASP at 0 K, in small ordered cells, from structures that the learned potential PET-MAD proposed. Each functional has its own relaxations. Of the checks against measurements that bear on such cells, r²SCAN+rVV10 passed none and missed 1, as the members' records say."}, {"for": ["n = 1 in 16 formula units, Ti₁₅ScO₃₁F", "n = 1 in 8 formula units, Ti₇ScO₁₅F", "n = 2 in 8 formula units, Ti₆Sc₂O₁₄F₂"], "about": "DFT in VASP at 0 K, in small ordered cells, from structures that the learned potential PET-MAD proposed. Each functional has its own relaxations. Of the checks against measurements that bear on such cells, r²SCAN+rVV10 passed none and missed 1, as the members' records say. A doped cell is one arrangement in one shape of cell, either of which can decide the sign of a change."}], "members": [{"member": "n = 0", "note": "Its own record lists a doubt.", "r²SCAN+rVV10": 304.0, "PBEsol": 415.0, "LDA": 272.0}, {"member": "n = 1 in 16 formula units, Ti₁₅ScO₃₁F", "note": "The field switches it in PBEsol. Its own record lists a doubt.", "r²SCAN+rVV10": 277.0, "PBEsol": 352.0, "LDA": 243.0}, {"member": "n = 1 in 8 formula units, Ti₇ScO₁₅F", "r²SCAN+rVV10": 104.0, "PBEsol": 115.0, "LDA": 93.4}, {"member": "n = 2 in 8 formula units, Ti₆Sc₂O₁₄F₂", "note": "As the cell repeats, its added Sc atoms form endless rows of sites under 4.7 Å apart. Its own record lists a doubt.", "r²SCAN+rVV10": 74.2, "PBEsol": 76.7, "LDA": 65.3}], "agreement": {"margin": 8.2, "all methods": {"on_each_member's_sign": {"agree": 4, "disagree": 0}, "on_each_pair's_order": {"agree": 6, "disagree": 0}}, "PBEsol against r²SCAN+rVV10": {"on_each_member's_sign": {"agree": 4, "disagree": 0}, "on_each_pair's_order": {"agree": 6, "disagree": 0}, "mean_difference": 49.9, "mean_absolute_difference_as_percent_of_the_mean_size": 26.3, "mean_absolute_difference_in_changes_between_members_as_percent_of_their_mean_size": 45.2}, "LDA against r²SCAN+rVV10": {"on_each_member's_sign": {"agree": 4, "disagree": 0}, "on_each_pair's_order": {"agree": 6, "disagree": 0}, "mean_difference": -21.4, "mean_absolute_difference_as_percent_of_the_mean_size": 11.3, "mean_absolute_difference_in_changes_between_members_as_percent_of_their_mean_size": 11.2}}}, {"quantity": "the gap, in eV", "methods_and_checks": [{"for": ["n = 0"], "about": "DFT in VASP at 0 K, in small ordered cells, from structures that the learned potential PET-MAD proposed. Each functional has its own relaxations, but for the hybrids and any G₀W₀, which are on the r²SCAN+rVV10 structures. Of the checks against measurements that bear on such cells, HSE06 passed 1 and missed none, as the members' records say."}, {"for": ["n = 1 in 16 formula units, Ti₁₅ScO₃₁F", "n = 1 in 8 formula units, Ti₇ScO₁₅F", "n = 2 in 8 formula units, Ti₆Sc₂O₁₄F₂"], "about": "DFT in VASP at 0 K, in small ordered cells, from structures that the learned potential PET-MAD proposed. Each functional has its own relaxations, but for the hybrids and any G₀W₀, which are on the r²SCAN+rVV10 structures. Of the checks against measurements that bear on such cells, HSE06 passed 1 and missed none, as the members' records say. A doped cell is one arrangement in one shape of cell, either of which can decide the sign of a change."}], "members": [{"member": "n = 0", "note": "Its own record lists a doubt.", "r²SCAN+rVV10": 2.21, "PBEsol": 1.87, "LDA": 1.84, "HSE06": 3.4, "dielectric-dependent hybrid": 3.0, "G₀W₀": 3.56}, {"member": "n = 1 in 16 formula units, Ti₁₅ScO₃₁F", "note": "Its own record lists a doubt.", "r²SCAN+rVV10": 2.29, "PBEsol": 1.98, "LDA": 1.92, "HSE06": 3.47, "dielectric-dependent hybrid": 3.15}, {"member": "n = 1 in 8 formula units, Ti₇ScO₁₅F", "r²SCAN+rVV10": 2.41, "PBEsol": 2.06, "LDA": 2.02, "HSE06": 3.64, "dielectric-dependent hybrid": 3.39}, {"member": "n = 2 in 8 formula units, Ti₆Sc₂O₁₄F₂", "note": "As the cell repeats, its added Sc atoms form endless rows of sites under 4.7 Å apart. Its own record lists a doubt.", "r²SCAN+rVV10": 2.69, "PBEsol": 2.34, "LDA": 2.29, "HSE06": 3.9, "dielectric-dependent hybrid": 3.84}], "agreement": {"margin": 0.02, "all methods": {"on_each_member's_sign": {"agree": 4, "disagree": 0}, "on_each_pair's_order": {"agree": 6, "disagree": 0}}, "PBEsol against r²SCAN+rVV10": {"on_each_member's_sign": {"agree": 4, "disagree": 0}, "on_each_pair's_order": {"agree": 6, "disagree": 0}, "mean_difference": -0.338, "mean_absolute_difference_as_percent_of_the_mean_size": 14.1, "mean_absolute_difference_in_changes_between_members_as_percent_of_their_mean_size": 8.3}, "LDA against r²SCAN+rVV10": {"on_each_member's_sign": {"agree": 4, "disagree": 0}, "on_each_pair's_order": {"agree": 6, "disagree": 0}, "mean_difference": -0.383, "mean_absolute_difference_as_percent_of_the_mean_size": 15.9, "mean_absolute_difference_in_changes_between_members_as_percent_of_their_mean_size": 7.1}, "HSE06 against r²SCAN+rVV10": {"on_each_member's_sign": {"agree": 4, "disagree": 0}, "on_each_pair's_order": {"agree": 6, "disagree": 0}, "mean_difference": 1.2, "mean_absolute_difference_as_percent_of_the_mean_size": 50.1, "mean_absolute_difference_in_changes_between_members_as_percent_of_their_mean_size": 10.9}, "dielectric-dependent hybrid against r²SCAN+rVV10": {"on_each_member's_sign": {"agree": 4, "disagree": 0}, "on_each_pair's_order": {"agree": 6, "disagree": 0}, "mean_difference": 0.945, "mean_absolute_difference_as_percent_of_the_mean_size": 39.4, "mean_absolute_difference_in_changes_between_members_as_percent_of_their_mean_size": 76.9}}}]}